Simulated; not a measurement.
{"formula": "BaSn2O3", "space_group": "Pnn2", "property": "electric field gradients and quadrupole couplings", "method": {"name": "r²SCAN", "program": "dft", "known_error": "In our tests on 74 crystals, 83 quadrupole couplings of various elements lay typically 10% from the measured ones, and within 25% four times in five, though small ones can be far off."}, "notes": ["The gradients are for atoms at rest. Vzz is the tensor's principal value of largest size. A coupling is the size of eQVzz/h, for the isotope's tabulated quadrupole moment Q (Stone, IAEA, INDC(NDS)-0833, 2021). A site's number counts its element's sites in the structure's order.", "Spin–orbit coupling is left out, which can move the gradients at and beside Sn. In our tests it moved some heavy elements' by next to nothing, and Bi's in Bi₂Se₃ by over half."], "caution": "Some of these results are doubtful; see the notes after them.", "values": {"sites": {"Ba1": {"Vzz_1e21_V_per_m2": 22.3, "asymmetry": 0.99, "isotope": "137Ba", "quadrupole_coupling_size_MHz": 127, "highest_NQR_line_MHz": 73.2}, "Ba2": {"Vzz_1e21_V_per_m2": 16.3, "asymmetry": 0.55, "isotope": "137Ba", "quadrupole_coupling_size_MHz": 93.3, "highest_NQR_line_MHz": 48.9}, "Sn1": {"Vzz_1e21_V_per_m2": -25.7, "asymmetry": 0.51}, "Sn2": {"Vzz_1e21_V_per_m2": -27.1, "asymmetry": 0.36}, "O1": {"Vzz_1e21_V_per_m2": 8.34, "asymmetry": 0.14, "Vzz_axis": "along c (towards a neighbouring Sn)", "isotope": "17O", "quadrupole_coupling_size_MHz": 5.16, "highest_NQR_line_MHz": 1.54}, "O2": {"Vzz_1e21_V_per_m2": 6.05, "asymmetry": 0.65, "Vzz_axis": "at 38° to its shortest bond (to Sn)", "isotope": "17O", "quadrupole_coupling_size_MHz": 3.74, "highest_NQR_line_MHz": 1.05}, "O3": {"Vzz_1e21_V_per_m2": 5.71, "asymmetry": 0.66, "Vzz_axis": "at 39° to its shortest bond (to Sn)", "isotope": "17O", "quadrupole_coupling_size_MHz": 3.53, "highest_NQR_line_MHz": 0.989}}}, "structure": {"cell": {"a": 5.822, "b": 10.691, "c": 8.25}, "sites": [["Ba", "2a", 0, 0, 0], ["Ba", "2a", 0, 0, 0.4931], ["Sn", "4c", 0.0041, 0.3203, 0.7409], ["Sn", "4c", 0.0288, 0.3261, 0.2202], ["O", "4c", 0.087, 0.3442, 0.977], ["O", "4c", 0.1229, 0.8618, 0.7579], ["O", "4c", 0.1496, 0.1411, 0.2463]], "relaxed_in": "r²SCAN", "starting_structure": "a calculated one from the Open Quantum Materials Database"}, "ground_state": {"method": "r²SCAN", "program": "dft", "energy_above_hull_meV_per_atom": 98, "magnetic_order": "none"}, "notes_on_the_results": {"notes": ["By Löwdin's projections, O1's p orbital along the axis of Vzz holds 1.51 electrons, and the two across it 1.78 each on average; O2's p orbital along the axis of Vzz holds 1.57 electrons, and the two across it 1.73 each on average; O3's p orbital along the axis of Vzz holds 1.57 electrons, and the two across it 1.73 each on average. These counts move charge from anions to cations, so they compare only between sites with like neighbours, and to about 0.03 electron. In our tests such counts followed large changes of a gradient, but not always those of about 10%.", "Where the asymmetry is near 1, Vzz's sign and axis say little.", "The remaining notes are on the crystal's structure and ground state.", "Another structure of this formula, one from OQMD in space group C2/c, lies 15 meV per atom below the crystal.", "At its size, the gap in r²SCAN is typically 20 to 40% too narrow, by our tests, and can be under half the real one."]}, "run_times": {"this_property": ["r²SCAN single point with electric field gradients (24 atoms, 80 k-points): 18 s on 16 vCPUs (AMD EPYC).", "r²SCAN single point (24 atoms, 80 k-points): 20 s on 16 vCPUs (AMD EPYC).", "Together these used 10 vCPU-minutes."]}}